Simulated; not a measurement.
{"material": "amorphous La₀.₈Al₀.₂O₁.₅ on Ge", "family": "amorphous insulators on silicon, germanium and other cubic channels", "design": {"channel": "Ge", "host": "La", "guest": "Al", "share": 0.2, "nitrogen": 0}, "what": "one periodic stack of amorphous La₀.₈Al₀.₂O₁.₅ and Ge(001), with two interfaces", "formula": "Al9La37Ge88O85", "method": "A stack is periodic, with two abrupt interfaces on Ge(001), and has no native oxide, interlayer, hydrogen or fixed charge. The insulator has just enough extra anions to take the electrons of the faces' cut bonds. The insulator was melted and quenched between the faces by the learned potential PET-MAD, with every mass set to 25 u, under restraints that keep the channel whole, its back bonds free of anions, the anions apart and the film unpolarised. Then r²SCAN relaxed it for up to about eight steps at one k-point, with the channel's inner planes held, and lined up the two sides by the potentials at their atoms. The insulator's edges are medians over 6 cells of the glass alone, which PET-MAD quenched and r²SCAN relaxed. They are from PBE0 with 1/ε∞ of exact exchange, in one snapshot of PET-MAD's zero-point and 300 K vibrations. The channel's edges are HSE06's at r²SCAN's lattice, with the valence edge raised as spin–orbit coupling raises r²SCAN's. The code is our DFT code, but for the channel's lattice and spin–orbit shift and the glass's ε∞, which are VASP's.", "check_against_measurements": {"summary": "This method failed its check, against internal photoemission from one group on 12 channels and photoemission from seven groups on silicon. Between channels, a change in the insulator's conduction edge over the channel's valence edge was 0.68 eV off (root mean square), where 0.5 was allowed and predicting no change gives 0.70. A change of insulator was 0.69 eV off for electrons, against 0.64, and 0.87 for holes, against 0.92. Without silica, both were about twice as far off as predicting no change. Against internal photoemission, the conduction edges of insulators other than silica lay 0.5 eV too low on silicon, on average, and 0.5 eV too high on germanium. Barriers for holes were 0.7 eV too high on average, and Al₂O₃'s and HfO₂'s on silicon 0.9 to 2.3 eV too high. Nine of the alloy channels weren't compared, SiGe among them. The channel's gap, which the barrier for electrons subtracts, is unchecked, as are the density, the permittivity and the bonds.", "properties": {}}, "caveats": ["The potential feels no long-range field, and it sets where the ions near the interface end up, and so the interface's dipole. Melting eight pairs again in r²SCAN moved their mean barriers by up to 0.7 eV, and the standard errors leave that out.", "A stack has a gap if r²SCAN gives it over 0.3 eV at its one k-point. The others are averaged in, and the mean is unsound if they are the majority.", "By our own rule, a cell is partly crystallised if its cations' strongest Bragg peak is over half a perfect crystal's. Glassy ones have 0.15 to 0.4 of it, and some lie between.", "The hybrid's gaps of these glasses can miss those of real films by about 2 eV either way. Silica's is 9.9 eV against a measured 8.9 (Afanas'ev and Stesmans, 2000)."], "against_photoemission": "This very pair wasn't compared. In the check's Hf₂La₂O₇ on Ge, the insulator's conduction edge over the channel's valence edge is 0.71 eV above one group's measured value, and the barrier for holes is 0.65 eV below what follows from that group's gap of the insulator. This design may miss by another amount.", "this_stack": {"electron_barrier_ev": 3.101, "hole_barrier_ev": 1.768, "r2scan_gap_at_one_k_point_ev": 0.169}, "mean_of_all_stacks": {"electron_barrier_ev": 2.79, "hole_barrier_ev": 2.079, "percent_with_a_gap": 70.0}, "partly_crystallised": false, "strongest_bragg_peak_of_the_cations": 0.22, "mean_atom_of_the_channel_faces": {"bonds_to_insulator_anions": 2.0, "bonds_to_insulator_cations": 0.0, "bonds_along_the_face": 0.0, "share_with_under_four_bonds": 0.062}, "largest_force_left_ev_angstrom": 0.299, "quench_ps": 14.4, "structure_from_learned_potential": {"lattice_angstrom": [[11.361, 0.0, 0.0], [0.0, 11.361, 0.0], [0.0, 0.0, 32.663]], "sites_fractional": [["Ge", 0.9915, 0.9478, 0.4359], ["Ge", 0.2678, 0.2397, 0.4328], ["Ge", 0.0255, 0.5062, 0.4321], ["Ge", 0.2366, 0.7205, 0.43], ["Ge", 0.5394, 0.0016, 0.4319], ["Ge", 0.7271, 0.2326, 0.4419], ["Ge", 0.4737, 0.4658, 0.4442], ["Ge", 0.7694, 0.7515, 0.4286], ["Ge", 0.1329, 0.3625, 0.3901], ["Ge", 0.388, 0.1104, 0.3909], ["Ge", 0.1279, 0.8613, 0.3874], ["Ge", 0.3834, 0.6053, 0.3919], ["Ge", 0.6151, 0.369, 0.3954], ["Ge", 0.8797, 0.1186, 0.3997], ["Ge", 0.6375, 0.8681, 0.386], ["Ge", 0.8812, 0.611, 0.3887], ["Ge", 0.9956, 0.2436, 0.3505], ["Ge", 0.2502, 0.9976, 0.3483], ["Ge", 0.9969, 0.7437, 0.3457], ["Ge", 0.2497, 0.4962, 0.3473], ["Ge", 0.4998, 0.2473, 0.3481], ["Ge", 0.7583, 0.0054, 0.3484], ["Ge", 0.4969, 0.7452, 0.3485], ["Ge", 0.7433, 0.4918, 0.3495], ["Ge", 0.125, 0.125, 0.3043], ["Ge", 0.375, 0.375, 0.3043], ["Ge", 0.125, 0.625, 0.3043], ["Ge", 0.375, 0.875, 0.3043], ["Ge", 0.625, 0.125, 0.3043], ["Ge", 0.875, 0.375, 0.3043], ["Ge", 0.625, 0.625, 0.3043], ["Ge", 0.875, 0.875, 0.3043], ["Ge", 0.0, 0.0, 0.2609], ["Ge", 0.25, 0.25, 0.2609], ["Ge", 0.0, 0.5, 0.2609], ["Ge", 0.25, 0.75, 0.2609], ["Ge", 0.5, 0.0, 0.2609], ["Ge", 0.75, 0.25, 0.2609], ["Ge", 0.5, 0.5, 0.2609], ["Ge", 0.75, 0.75, 0.2609], ["Ge", 0.125, 0.375, 0.2174], ["Ge", 0.375, 0.125, 0.2174], ["Ge", 0.125, 0.875, 0.2174], ["Ge", 0.375, 0.625, 0.2174], ["Ge", 0.625, 0.375, 0.2174], ["Ge", 0.875, 0.125, 0.2174], ["Ge", 0.625, 0.875, 0.2174], ["Ge", 0.875, 0.625, 0.2174], ["Ge", 0.0, 0.25, 0.1739], ["Ge", 0.25, 0.0, 0.1739], ["Ge", 0.0, 0.75, 0.1739], ["Ge", 0.25, 0.5, 0.1739], ["Ge", 0.5, 0.25, 0.1739], ["Ge", 0.75, 0.0, 0.1739], ["Ge", 0.5, 0.75, 0.1739], ["Ge", 0.75, 0.5, 0.1739], ["Ge", 0.125, 0.125, 0.1304], ["Ge", 0.375, 0.375, 0.1304], ["Ge", 0.125, 0.625, 0.1304], ["Ge", 0.375, 0.875, 0.1304], ["Ge", 0.625, 0.125, 0.1304], ["Ge", 0.875, 0.375, 0.1304], ["Ge", 0.625, 0.625, 0.1304], ["Ge", 0.875, 0.875, 0.1304], ["Ge", 0.9952, 0.0077, 0.0867], ["Ge", 0.2496, 0.2539, 0.083], ["Ge", 0.0008, 0.5018, 0.0864], ["Ge", 0.2521, 0.7545, 0.0885], ["Ge", 0.4969, 0.0047, 0.0847], ["Ge", 0.7496, 0.2536, 0.0854], ["Ge", 0.5096, 0.4931, 0.0858], ["Ge", 0.7462, 0.7536, 0.0832], ["Ge", 0.1221, 0.3837, 0.0391], ["Ge", 0.3892, 0.143, 0.0376], ["Ge", 0.1407, 0.901, 0.0479], ["Ge", 0.3869, 0.6342, 0.048], ["Ge", 0.656, 0.3961, 0.0393], ["Ge", 0.8776, 0.1324, 0.0404], ["Ge", 0.6239, 0.8888, 0.0382], ["Ge", 0.8858, 0.6319, 0.041], ["Ge", 0.9901, 0.265, 0.9928], ["Ge", 0.2652, 0.0085, 0.9951], ["Ge", 0.0412, 0.7594, 0.0069], ["Ge", 0.244, 0.5384, 0.0048], ["Ge", 0.5423, 0.2528, 0.9962], ["Ge", 0.7353, 0.0319, 0.9942], ["Ge", 0.4695, 0.781, 0.9989], ["Ge", 0.8331, 0.4927, 0.9844], ["O", 0.8896, 0.7052, 0.6449], ["La", 0.6225, 0.9647, 0.69], ["La", 0.5789, 0.4588, 0.6018], ["O", 0.2839, 0.7647, 0.4785], ["La", 0.7913, 0.2384, 0.678], ["La", 0.2683, 0.3228, 0.9261], ["O", 0.8747, 0.8501, 0.4504], ["O", 0.2976, 0.4756, 0.7124], ["O", 0.8327, 0.7655, 0.8116], ["Al", 0.2602, 0.5387, 0.8579], ["La", 0.7399, 0.2883, 0.8984], ["O", 0.663, 0.9104, 0.7577], ["O", 0.7136, 0.5459, 0.9565], ["O", 0.6264, 0.1147, 0.4551], ["O", 0.1528, 0.9957, 0.7648], ["O", 0.8678, 0.0221, 0.5615], ["O", 0.245, 0.2047, 0.7243], ["O", 0.6995, 0.6788, 0.4688], ["O", 0.8798, 0.8991, 0.8725], ["La", 0.0047, 0.0233, 0.9116], ["La", 0.2175, 0.8544, 0.819], ["O", 0.4035, 0.7922, 0.5467], ["La", 0.0423, 0.0604, 0.5375], ["La", 0.5028, 0.693, 0.4998], ["O", 0.8434, 0.0508, 0.7944], ["O", 0.3058, 0.705, 0.7497], ["O", 0.369, 0.4469, 0.8784], ["O", 0.8333, 0.4719, 0.7894], ["La", 0.2141, 0.1844, 0.7994], ["O", 0.6858, 0.2555, 0.7403], ["La", 0.4329, 0.3063, 0.7167], ["O", 0.9334, 0.629, 0.5503], ["O", 0.0924, 0.8401, 0.878], ["O", 0.3512, 0.8794, 0.9831], ["La", 0.0231, 0.5251, 0.8075], ["O", 0.8149, 0.03, 0.676], ["La", 0.4049, 0.1802, 0.6117], ["O", 0.0657, 0.2247, 0.948], ["O", 0.9837, 0.4525, 0.4794], ["O", 0.8573, 0.3382, 0.9725], ["La", 0.8531, 0.8953, 0.6214], ["O", 0.4891, 0.9138, 0.4719], ["O", 0.2131, 0.1762, 0.478], ["La", 0.7683, 0.214, 0.5618], ["Al", 0.047, 0.241, 0.6068], ["O", 0.6198, 0.4545, 0.8765], ["O", 0.6335, 0.5146, 0.6658], ["La", 0.0428, 0.7172, 0.6923], ["O", 0.0927, 0.5529, 0.7412], ["O", 0.3493, 0.3648, 0.4539], ["O", 0.861, 0.1376, 0.8723], ["O", 0.121, 0.6244, 0.4497], ["O", 0.65, 0.8907, 0.625], ["O", 0.4832, 0.7315, 0.9477], ["O", 0.9281, 0.6469, 0.8752], ["La", 0.5178, 0.5287, 0.9309], ["La", 0.4965, 0.7742, 0.7718], ["O", 0.6398, 0.1439, 0.9708], ["La", 0.4955, 0.3941, 0.8218], ["O", 0.477, 0.8184, 0.6929], ["O", 0.3354, 0.1923, 0.8809], ["O", 0.5418, 0.7111, 0.8346], ["O", 0.5248, 0.4741, 0.7539], ["Al", 0.247, 0.5632, 0.7539], ["La", 0.729, 0.4939, 0.7284], ["O", 0.0386, 0.266, 0.5523], ["O", 0.9411, 0.2081, 0.7246], ["O", 0.3013, 0.9605, 0.6417], ["Al", 0.2783, 0.0535, 0.8899], ["La", 0.4526, 0.8394, 0.6116], ["O", 0.1124, 0.6049, 0.6404], ["O", 0.0625, 0.7333, 0.8076], ["O", 0.4192, 0.2346, 0.788], ["La", 0.3088, 0.9982, 0.7141], ["O", 0.6604, 0.2553, 0.8313], ["La", 0.545, 0.853, 0.8844], ["O", 0.6056, 0.2439, 0.5993], ["Al", 0.7748, 0.7979, 0.7634], ["Al", 0.8041, 0.011, 0.8457], ["O", 0.7786, 0.4239, 0.5753], ["La", 0.2272, 0.772, 0.9247], ["La", 0.5835, 0.0969, 0.7911], ["O", 0.2205, 0.0284, 0.9417], ["O", 0.1238, 0.4882, 0.8804], ["La", 0.9612, 0.0071, 0.7333], ["O", 0.6004, 0.5697, 0.5399], ["O", 0.4737, 0.1102, 0.6883], ["O", 0.8969, 0.2274, 0.618], ["O", 0.2034, 0.5492, 0.5496], ["O", 0.3116, 0.3215, 0.5696], ["O", 0.4232, 0.0273, 0.567], ["O", 0.0234, 0.829, 0.9581], ["La", 0.7953, 0.5207, 0.5139], ["O", 0.2563, 0.5057, 0.8046], ["O", 0.7599, 0.296, 0.4891], ["La", 0.2643, 0.4863, 0.6173], ["O", 0.6499, 0.9948, 0.8485], ["O", 0.8924, 0.4282, 0.6846], ["O", 0.68, 0.6768, 0.7534], ["O", 0.3476, 0.9205, 0.8798], ["O", 0.0746, 0.9409, 0.4809], ["O", 0.4231, 0.367, 0.6473], ["La", 0.8549, 0.26, 0.7964], ["La", 0.107, 0.7084, 0.5313], ["O", 0.8874, 0.8175, 0.7278], ["O", 0.0622, 0.9124, 0.6613], ["La", 0.3306, 0.9576, 0.5149], ["O", 0.4267, 0.6254, 0.6243], ["O", 0.8837, 0.4114, 0.8739], ["O", 0.1057, 0.3543, 0.6359], ["O", 0.0623, 0.319, 0.7891], ["O", 0.4784, 0.3216, 0.9528], ["O", 0.1414, 0.8935, 0.5714], ["O", 0.6884, 0.7193, 0.8971], ["O", 0.951, 0.5475, 0.9505], ["La", 0.1885, 0.3676, 0.5185], ["Al", 0.9616, 0.7818, 0.8471], ["O", 0.154, 0.0607, 0.8569], ["La", 0.9285, 0.5231, 0.6187], ["La", 0.726, 0.6058, 0.8399], ["La", 0.8315, 0.7462, 0.9386], ["O", 0.3057, 0.5117, 0.9561], ["O", 0.1271, 0.1083, 0.6068], ["La", 0.0872, 0.3544, 0.7102], ["La", 0.4625, 0.6079, 0.6917], ["Al", 0.977, 0.5111, 0.8991], ["O", 0.2867, 0.6858, 0.8665], ["Al", 0.1582, 0.9614, 0.6218], ["O", 0.1567, 0.6629, 0.9882], ["O", 0.4117, 0.9614, 0.7779], ["O", 0.7977, 0.9591, 0.9524]]}, "structure_after_r2scan": {"lattice_angstrom": [[11.361, 0.0, 0.0], [0.0, 11.361, 0.0], [0.0, 0.0, 32.663]], "sites_fractional": [["Ge", 0.9922, 0.9491, 0.4379], ["Ge", 0.2719, 0.2475, 0.4335], ["Ge", 0.0165, 0.5089, 0.4341], ["Ge", 0.2278, 0.7186, 0.4294], ["Ge", 0.5348, 0.0067, 0.4329], ["Ge", 0.7201, 0.2382, 0.442], ["Ge", 0.4752, 0.4703, 0.4473], ["Ge", 0.7662, 0.7585, 0.4314], ["Ge", 0.1298, 0.367, 0.3918], ["Ge", 0.3856, 0.1149, 0.3906], ["Ge", 0.1247, 0.864, 0.3867], ["Ge", 0.3827, 0.6067, 0.3918], ["Ge", 0.6117, 0.3756, 0.3939], ["Ge", 0.8783, 0.1217, 0.4], ["Ge", 0.6351, 0.8722, 0.387], ["Ge", 0.8753, 0.6157, 0.3898], ["Ge", 0.9968, 0.2451, 0.3508], ["Ge", 0.2502, 0.9986, 0.3481], ["Ge", 0.9948, 0.7438, 0.3463], ["Ge", 0.2491, 0.497, 0.3481], ["Ge", 0.5008, 0.2486, 0.348], ["Ge", 0.7583, 0.0065, 0.3491], ["Ge", 0.4966, 0.7462, 0.349], ["Ge", 0.7435, 0.4933, 0.3491], ["Ge", 0.125, 0.125, 0.3043], ["Ge", 0.375, 0.375, 0.3043], ["Ge", 0.125, 0.625, 0.3043], ["Ge", 0.375, 0.875, 0.3043], ["Ge", 0.625, 0.125, 0.3043], ["Ge", 0.875, 0.375, 0.3043], ["Ge", 0.625, 0.625, 0.3043], ["Ge", 0.875, 0.875, 0.3043], ["Ge", 0.0, 0.0, 0.2609], ["Ge", 0.25, 0.25, 0.2609], ["Ge", 0.0, 0.5, 0.2609], ["Ge", 0.25, 0.75, 0.2609], ["Ge", 0.5, 0.0, 0.2609], ["Ge", 0.75, 0.25, 0.2609], ["Ge", 0.5, 0.5, 0.2609], ["Ge", 0.75, 0.75, 0.2609], ["Ge", 0.125, 0.375, 0.2174], ["Ge", 0.375, 0.125, 0.2174], ["Ge", 0.125, 0.875, 0.2174], ["Ge", 0.375, 0.625, 0.2174], ["Ge", 0.625, 0.375, 0.2174], ["Ge", 0.875, 0.125, 0.2174], ["Ge", 0.625, 0.875, 0.2174], ["Ge", 0.875, 0.625, 0.2174], ["Ge", 0.0, 0.25, 0.1739], ["Ge", 0.25, 0.0, 0.1739], ["Ge", 0.0, 0.75, 0.1739], ["Ge", 0.25, 0.5, 0.1739], ["Ge", 0.5, 0.25, 0.1739], ["Ge", 0.75, 0.0, 0.1739], ["Ge", 0.5, 0.75, 0.1739], ["Ge", 0.75, 0.5, 0.1739], ["Ge", 0.125, 0.125, 0.1304], ["Ge", 0.375, 0.375, 0.1304], ["Ge", 0.125, 0.625, 0.1304], ["Ge", 0.375, 0.875, 0.1304], ["Ge", 0.625, 0.125, 0.1304], ["Ge", 0.875, 0.375, 0.1304], ["Ge", 0.625, 0.625, 0.1304], ["Ge", 0.875, 0.875, 0.1304], ["Ge", 0.9951, 0.0046, 0.0881], ["Ge", 0.2473, 0.254, 0.0842], ["Ge", 0.9972, 0.5031, 0.0886], ["Ge", 0.2488, 0.7556, 0.0889], ["Ge", 0.4919, 0.0074, 0.0844], ["Ge", 0.747, 0.254, 0.0882], ["Ge", 0.505, 0.4965, 0.0872], ["Ge", 0.7442, 0.7536, 0.0847], ["Ge", 0.1116, 0.38, 0.0425], ["Ge", 0.383, 0.1483, 0.0362], ["Ge", 0.1276, 0.8889, 0.0471], ["Ge", 0.3773, 0.6289, 0.0483], ["Ge", 0.6516, 0.3966, 0.0437], ["Ge", 0.8714, 0.1298, 0.0452], ["Ge", 0.6153, 0.8807, 0.0398], ["Ge", 0.8783, 0.6271, 0.044], ["Ge", 0.9681, 0.2697, 0.9981], ["Ge", 0.2522, 0.0049, 0.9999], ["Ge", 0.0322, 0.7405, 0.0064], ["Ge", 0.2356, 0.5243, 0.0073], ["Ge", 0.5514, 0.2573, 0.9977], ["Ge", 0.7324, 0.0259, 0.0011], ["Ge", 0.4557, 0.7758, 0.9998], ["Ge", 0.8055, 0.4992, 0.9891], ["O", 0.8536, 0.697, 0.6486], ["La", 0.5838, 0.9653, 0.691], ["La", 0.5461, 0.4635, 0.6015], ["O", 0.2777, 0.771, 0.4756], ["La", 0.747, 0.2327, 0.6775], ["La", 0.2188, 0.3182, 0.9198], ["O", 0.8763, 0.8522, 0.4537], ["O", 0.258, 0.4656, 0.7168], ["O", 0.8078, 0.782, 0.8159], ["Al", 0.23, 0.542, 0.8596], ["La", 0.7034, 0.2872, 0.8973], ["O", 0.6288, 0.9078, 0.7582], ["O", 0.6834, 0.5645, 0.9659], ["O", 0.623, 0.1193, 0.4552], ["O", 0.119, 0.9889, 0.7708], ["O", 0.8164, 0.0142, 0.5626], ["O", 0.2041, 0.1943, 0.7252], ["O", 0.6906, 0.6903, 0.471], ["O", 0.8494, 0.8952, 0.8795], ["La", 0.9771, 0.034, 0.9125], ["La", 0.1954, 0.8369, 0.8164], ["O", 0.3684, 0.7973, 0.545], ["La", 0.9974, 0.034, 0.544], ["La", 0.4872, 0.7094, 0.5008], ["O", 0.8173, 0.0377, 0.7967], ["O", 0.264, 0.7009, 0.7513], ["O", 0.3371, 0.4435, 0.8775], ["O", 0.7934, 0.4612, 0.7896], ["La", 0.1743, 0.1764, 0.7987], ["O", 0.6368, 0.2191, 0.7404], ["La", 0.394, 0.2948, 0.7182], ["O", 0.9084, 0.6288, 0.5527], ["O", 0.0676, 0.8601, 0.8755], ["O", 0.3433, 0.881, 0.9886], ["La", 0.9865, 0.5098, 0.8111], ["O", 0.7786, 0.0208, 0.6735], ["La", 0.3776, 0.1737, 0.6131], ["O", 0.0377, 0.2219, 0.9537], ["O", 0.9703, 0.4587, 0.4812], ["O", 0.8358, 0.344, 0.9803], ["La", 0.8021, 0.8797, 0.6206], ["O", 0.4824, 0.9256, 0.474], ["O", 0.2201, 0.1764, 0.4773], ["La", 0.7312, 0.2133, 0.5615], ["Al", 0.0043, 0.2306, 0.6078], ["O", 0.5947, 0.4574, 0.8743], ["O", 0.5971, 0.5227, 0.665], ["La", 0.0083, 0.7077, 0.6956], ["O", 0.052, 0.5461, 0.744], ["O", 0.3554, 0.3667, 0.4557], ["O", 0.8255, 0.13, 0.8743], ["O", 0.1124, 0.6271, 0.4502], ["O", 0.6057, 0.884, 0.6257], ["O", 0.4497, 0.7275, 0.9488], ["O", 0.8998, 0.6528, 0.8789], ["La", 0.497, 0.5275, 0.9293], ["La", 0.4684, 0.7628, 0.7684], ["O", 0.6392, 0.1362, 0.9785], ["La", 0.4681, 0.3964, 0.8204], ["O", 0.4376, 0.8124, 0.6936], ["O", 0.3477, 0.1822, 0.9054], ["O", 0.505, 0.6967, 0.8326], ["O", 0.4978, 0.475, 0.7516], ["Al", 0.2056, 0.5589, 0.7561], ["La", 0.6995, 0.5089, 0.7268], ["O", 0.0043, 0.2417, 0.5528], ["O", 0.8978, 0.2039, 0.7244], ["O", 0.2688, 0.964, 0.6397], ["Al", 0.2621, 0.0597, 0.8985], ["La", 0.4105, 0.8337, 0.6109], ["O", 0.078, 0.5911, 0.6447], ["O", 0.0356, 0.7183, 0.8125], ["O", 0.3782, 0.2322, 0.7918], ["La", 0.2673, 0.9835, 0.7134], ["O", 0.6229, 0.2499, 0.8318], ["La", 0.5047, 0.8388, 0.8811], ["O", 0.577, 0.2434, 0.6036], ["Al", 0.7487, 0.8083, 0.7676], ["Al", 0.7739, 0.9995, 0.8478], ["O", 0.7438, 0.4256, 0.5744], ["La", 0.2002, 0.7866, 0.9256], ["La", 0.5418, 0.087, 0.7937], ["O", 0.1951, 0.0139, 0.9484], ["O", 0.0952, 0.4933, 0.8845], ["La", 0.9345, 0.0043, 0.7316], ["O", 0.5783, 0.5869, 0.5423], ["O", 0.43, 0.1035, 0.6883], ["O", 0.8533, 0.2336, 0.6175], ["O", 0.1693, 0.5325, 0.5501], ["O", 0.2695, 0.3068, 0.5724], ["O", 0.3852, 0.0324, 0.5649], ["O", 0.0045, 0.8092, 0.959], ["La", 0.7706, 0.5256, 0.515], ["O", 0.2175, 0.508, 0.8071], ["O", 0.7433, 0.3041, 0.4892], ["La", 0.2264, 0.4728, 0.6175], ["O", 0.6193, 0.9829, 0.8506], ["O", 0.8525, 0.4237, 0.6862], ["O", 0.6635, 0.6782, 0.7621], ["O", 0.3132, 0.9257, 0.8804], ["O", 0.0749, 0.9499, 0.4831], ["O", 0.3891, 0.3696, 0.6497], ["La", 0.8112, 0.248, 0.7928], ["La", 0.0849, 0.6984, 0.5348], ["O", 0.8584, 0.8175, 0.7308], ["O", 0.062, 0.9079, 0.6765], ["La", 0.3071, 0.9708, 0.5092], ["O", 0.3857, 0.6198, 0.6223], ["O", 0.8568, 0.4155, 0.8781], ["O", 0.0651, 0.3439, 0.6361], ["O", 0.0235, 0.3109, 0.7894], ["O", 0.5328, 0.3313, 0.9515], ["O", 0.0817, 0.8724, 0.5821], ["O", 0.6498, 0.7107, 0.8992], ["O", 0.9201, 0.5521, 0.9542], ["La", 0.1522, 0.3484, 0.5198], ["Al", 0.9378, 0.7852, 0.8498], ["O", 0.1391, 0.1161, 0.8716], ["La", 0.8946, 0.5147, 0.6206], ["La", 0.6998, 0.6099, 0.8387], ["La", 0.8015, 0.7524, 0.938], ["O", 0.3018, 0.4651, 0.9638], ["O", 0.0652, 0.0902, 0.6134], ["La", 0.0472, 0.35, 0.7107], ["La", 0.4151, 0.5942, 0.6895], ["Al", 0.9468, 0.5175, 0.9026], ["O", 0.2643, 0.6861, 0.871], ["Al", 0.1192, 0.952, 0.628], ["O", 0.1515, 0.6475, 0.9873], ["O", 0.3772, 0.9455, 0.7793], ["O", 0.8014, 0.9606, 0.9597]]}, "definitions": "The barrier for holes is the channel's valence edge less the insulator's, and that for electrons is the insulator's conduction edge less the channel's. By our own rule, the glass's valence edge passes over one filled level for every 20 anions, which in oxides usually puts it 0.2 to 0.7 eV under the highest, and with nitrogen can put it further. Its conduction edge passes over up to as many empty levels that are spread over fewer than ten atoms.", "run_times": ["r²SCAN and HSE06 on the channel's crystal in our DFT code (8 atoms): 44 s on 16 vCPUs (Intel Xeon).", "melt, quench and vibrations of the glass with PET-MAD, 6 runs (100 atoms): 1,351 to 2,062 s each on 4 vCPUs (AMD EPYC).", "r²SCAN relaxation of the glass in our DFT code, 6 runs (100 atoms): 191 to 629 s each on 16 vCPUs (AMD EPYC, Intel Xeon).", "levels of the glass in our DFT code, once with HSE06 and twice with dielectric-dependent PBE0, 6 runs (100 atoms): 270 to 634 s each on 16 vCPUs (AMD EPYC, Intel Xeon).", "melt and quench of the insulator on the channel with PET-MAD, 10 runs (219 atoms): 540 to 3,823 s each on 16 vCPUs (AMD EPYC, Intel Xeon).", "r²SCAN relaxation of the stack in our DFT code, 10 runs (219 atoms): 347 to 895 s each on 16 vCPUs (AMD EPYC, Intel Xeon)."]}